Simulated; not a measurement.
{"formula": "CsMnBi", "space_group": "P4/nmm", "property": "band gap and magnetic moments under pressure", "method": {"name": "r²SCAN+rVV10, from cells of slightly less and more volume with the shape and atoms relaxed, at 0 K", "program": "dft", "known_error": "In our tests of r²SCAN on nine mostly stiff crystals without moments, the gap's dE/d ln V was on average 1.0 eV from the measured one and its dE/dP 7 meV per GPa, though a soft crystal's error per GPa can be many times that, and those tests say nothing of a magnet's slopes."}, "notes": ["The remaining notes are on the crystal's structure and ground state.", "The ground state's two gaps alone don't show whether spin–orbit coupling has inverted the bands.", "Without spin–orbit coupling, the gap in r²SCAN+rVV10 of a compound of Pb, Bi or Po can be far wider than the real one, as it is in PbTe and Bi₂Te₃.", "With spin–orbit coupling a gap in r²SCAN+rVV10 is usually too narrow, unless the bands are inverted, so it needn't be nearer the real one than the gap without.", "r²SCAN+rVV10 can choose the wrong magnetic order, or give one to a crystal that really has none."], "caution": "Some of these results are doubtful; see the notes after them.", "values": {"gap_slope_with_pressure_meV_per_GPa": null, "gap_slope_with_log_volume_eV": null, "least_direct_gap_slope_with_log_volume_eV": null, "log_moment_slope_with_log_volume": 0.12, "hydrostatic_bulk_modulus_GPa": 20.1}, "structure": {"origin_choice": 2, "cell": {"a": 4.841, "c": 9}, "sites": [["Cs", "2c", 0.25, 0.25, 0.3549], ["Mn", "2a", 0.75, 0.25, 0], ["Bi", "2c", 0.25, 0.25, 0.825]], "relaxed_in": "r²SCAN+rVV10", "starting_structure": "a calculated one from the Materials Project"}, "ground_state": {"method": "r²SCAN+rVV10", "program": "dft", "energy_above_hull_meV_per_atom": 0, "band_gap_eV": 0.97, "band_gap_with_spin_orbit_eV": 0.66, "magnetic_order": "antiferromagnetic"}, "notes_on_the_results": {"notes": ["With 2% less and more volume (steps of 0.02 in ln V), and the shape and atoms relaxed, in the same magnetic order, the pressure changes by +0.43 and −0.37 GPa, which is a bulk modulus of 20.1 GPa. Each 1% of volume changes a by 0.28% and c by 0.45%.", "The r²SCAN+rVV10 gap changes by −37 meV when squeezed and by −23 meV when stretched. Those make no single slope. The squeezed side alone gives a dE/d ln V of 1.87 eV and the stretched side −1.16, and neither counts as a result.", "The least direct gap changes by −37 meV when squeezed and by −23 meV when stretched. Those make no single slope. The squeezed side alone gives a dE/d ln V of 1.87 eV and the stretched side −1.16, and neither counts as a result.", "The integral of the spin density's size, which is 1.60 μB per atom, changes by −0.25% when squeezed and by +0.23% when stretched, so d ln m/d ln V is 0.12.", "Spin–orbit coupling may invert the bands, and these values, which leave it out, could then be far off."]}, "run_times": {"this_property": ["r²SCAN+rVV10 relaxation in a fixed cell, 7 runs (12 atoms, 128 k-points, spin-polarised): from 9 s (1 step) to 23 s (4 steps) on 16 vCPUs, summing to 1.8 min.", "r²SCAN+rVV10 single point with band energies, 3 runs (12 atoms, 128 k-points, bands at 26 k-points, spin-polarised): 9 to 23 s each on 16 vCPUs (AMD EPYC), summing to 44 s.", "Together these used 40 vCPU-minutes."]}}